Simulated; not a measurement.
{"formula": "Sc5MgIn6", "space_group": "Immm", "property": "magnetic moments under pressure", "method": {"name": "r²SCAN, from cells of slightly less and more volume with the shape and atoms relaxed, at 0 K", "program": "dft", "known_error": "In our tests of r²SCAN on three strongly magnetic metals, the net moment's fall with pressure was within 12% of the measured one in two of them, but three times too small in YFe₂, and in 29 crystals whose d ln m/d ln V was 1 or more, another meta-GGA found no magnetic order in half, and typically differed by a factor of two in the rest."}, "notes": ["The remaining notes are on the crystal's structure and ground state.", "r²SCAN can give a metal moments that are too large, or that the real one lacks, and can choose the wrong order."], "values": {"log_moment_slope_with_log_volume": 0.44, "hydrostatic_bulk_modulus_GPa": 69.0}, "structure": {"cell": {"a": 4.506, "b": 8.7, "c": 13.588}, "sites": [["Sc", "2a", 0, 0, 0], ["Sc", "4i", 0, 0, 0.3375], ["Sc", "4j", 0.5, 0, 0.1651], ["Mg", "2d", 0.5, 0, 0.5], ["In", "4h", 0, 0.2504, 0.5], ["In", "8l", 0, 0.2497, 0.1685]], "relaxed_in": "r²SCAN", "starting_structure": "a calculated one from the Alexandria database"}, "ground_state": {"method": "r²SCAN", "program": "dft", "energy_above_hull_meV_per_atom": 23, "magnetic_order": "antiferromagnetic"}, "notes_on_the_results": {"notes": ["With 2% less and more volume (steps of 0.02 in ln V), and the shape and atoms relaxed, in the same magnetic order, the pressure changes by +1.44 and −1.32 GPa, which is a bulk modulus of 69.0 GPa. Each 1% of volume changes a by 0.36%, b by 0.29% and c by 0.35%.", "The integral of the spin density's size, which is 0.19 μB per atom, changes by −0.82% when squeezed and by +0.95% when stretched, so d ln m/d ln V is 0.44."]}, "run_times": {"this_property": ["r²SCAN relaxation in a fixed cell, 7 runs (24 atoms, 225 k-points, spin-polarised): from 1.7 min (1 step) to 4.2 min (3 steps) on 16 vCPUs, summing to 20 min."]}}